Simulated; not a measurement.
{"formula": "ZrTiO4", "space_group": "Cmmm", "property": "effective masses", "method": {"name": "r²SCAN without spin–orbit coupling or phonons, as the bare bands' conductivity masses, averaged over each edge's carriers at 300 K", "program": "The DFT code and BoltzTraP2 26.3.1", "known_error": "In our tests against HSE06 with spin–orbit coupling, r²SCAN's mean masses were 8% off for the electrons of 12 semiconductors and 13% off for the holes of nine, which were mostly too light."}, "notes": ["A carrier's mass is the harmonic mean over directions.", "The distance to the next band is the least at one k-point, among the states within 0.1 eV of the edge.", "Coordinates of k are in the reciprocal axes of the conventional cell.", "The remaining notes are on the crystal's structure and ground state.", "The gap in r²SCAN is typically 20 to 30% too narrow, by our tests."], "caution": "Some of these results are doubtful; see the notes after them.", "values": {"electron_mass_mₑ": 1.2, "electron_masses_by_direction_mₑ": {"along a": 0.95, "along c": 1.0, "along b": 2.1}, "electron_density_of_states_mass_mₑ": 1.9, "effective_density_of_conduction_states_at_300_K_per_cm3": 6.8e+19, "conduction_bottom_at": "zone-boundary point k = (0, 1, 0)", "distance_to_the_next_conduction_band_eV": 0.33, "hole_mass_mₑ": 1.9, "hole_masses_by_direction_mₑ": {"along b": 1.8, "along a": 1.9, "along c": 2.2}, "hole_density_of_states_mass_mₑ": 2.0, "effective_density_of_valence_states_at_300_K_per_cm3": 6.9e+19, "valence_top_at": "Γ", "distance_to_the_next_valence_band_eV": 0.45}, "structure": {"cell": {"a": 6.648, "b": 6.724, "c": 3.119}, "sites": [["Zr", "2a", 0, 0, 0], ["Ti", "2c", 0.5, 0, 0.5], ["O", "4h", 0.2059, 0, 0.5], ["O", "4i", 0, 0.3143, 0]], "relaxed_in": "r²SCAN", "starting_structure": "a calculated one from the Alexandria database"}, "ground_state": {"method": "r²SCAN", "program": "dft", "energy_above_hull_meV_per_atom": 79, "magnetic_order": "none"}, "notes_on_the_results": {"notes": ["HSE06 puts the conduction bottom at zone-boundary point k = (0.5, 0.5, 0.5), so the electrons' masses may differ from these.", "The remaining notes are on the crystal's structure and ground state.", "Another structure of this formula, one from Alexandria in space group P2/c, lies 74 meV per atom below the crystal."]}, "run_times": {"this_property": ["r²SCAN single point with band energies, 5 runs (6 atoms, 128 k-points): from 5 s (bands at 142 k-points) to 7 s (bands at 320 k-points) on 4 vCPUs (AMD EPYC), summing to 31 s.", "BoltzTraP2, band interpolation and Boltzmann transport (6 atoms, 4 bands, 650 irreducible k-points): 10 s on 4 vCPUs (AMD EPYC).", "Together these used 2.7 vCPU-minutes."]}}